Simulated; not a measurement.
{"formula": "Pt2NiGe", "space_group": "I4/mcm", "property": "electron–phonon coupling and superconductivity", "method": {"name": "An attempt at harmonic phonons and their coupling to the electrons by linear response in r²SCAN, without spin–orbit coupling", "program": "dft", "known_error": "In our tests, several metals that have been made had an imaginary phonon in PBEsol, and of the 48 that didn't, three had one in r²SCAN."}, "notes": ["The run wasn't on the structure given, but on the one to which it relaxes again in r²SCAN without moments."], "caution": "The crystal's structure or ground state is in some doubt; see the notes after the results.", "structure": {"cell": {"a": 5.477, "c": 7.443}, "sites": [["Pt", "8h", 0.2238, 0.7238, 0], ["Ni", "4a", 0, 0, 0.25], ["Ge", "4b", 0, 0.5, 0.25]], "relaxed_in": "r²SCAN", "starting_structure": "a calculated one from the Open Quantum Materials Database"}, "values": {"electron_phonon_coupling_lambda": null, "superconducting_temperature_K": null}, "ground_state": {"method": "r²SCAN", "program": "dft", "energy_above_hull_meV_per_atom": 54, "magnetic_order": "antiferromagnetic"}, "notes_on_the_results": {"notes": ["No value is given. The ground state has moments, which a run in PBEsol didn't keep, and this calculation is of the crystal without them.", "In r²SCAN it has an imaginary harmonic phonon, of 7.7i meV at Γ. The crystal may distort, or be held by its atoms' own motion, or the functional may be wrong. Over the two modes of that frequency, Pt has 38% of the atoms' mean square displacement, Ni 38% and Ge 24%. That displacement is 62% in the plane of a and b and 38% along c. Of the mean square motion between Pt and its nearest neighbours (Ni, Ge and Pt), nearly all is across the bonds.", "The remaining notes are on the crystal's structure and ground state.", "Another structure of this formula, one from the Materials Project in space group Fmmm, lies 38 meV per atom below the crystal.", "Only some starts reach its moments, and DFT often gives such a metal moments that the real one lacks, so this one's may not be real."]}, "run_times": {"this_property": ["r²SCAN single point, 2 runs (8 atoms): 4 s (75 k-points) and 9 s (9×9×9 k-mesh) on 4 vCPUs (AMD EPYC).", "r²SCAN relaxation (8 atoms, 7×7×7 k-mesh, 5 steps): 11 s on 4 vCPUs (AMD EPYC).", "r²SCAN DFPT electron–phonon coupling with its ground state, Boltzmann resistivity and Eliashberg equations, stopped early after an imaginary phonon (8 atoms, 432 k-points, 16-point q-mesh): 70 s on 60 vCPUs (AMD EPYC).", "Together these used 72 vCPU-minutes."]}}